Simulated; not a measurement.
{"formula": "Cu4Sn2S5", "space_group": "R-3m", "property": "relaxed structure and formation energy", "method": {"name": "r²SCAN", "program": "dft", "known_error": "On compounds other than oxides and halides in our tests, it missed measured formation enthalpies by 0.06 eV per atom and volumes by 1.6% on average. Its competing phases and elements may have used any of our builds. Put on one zero, their energies agreed within 0.13 meV per atom in nine of ten, but about one magnetic run in fifty ended in another state."}, "notes": ["A learned potential took the relaxation's first steps, and DFT finished it. No distortion of lower symmetry was looked for, except any that an order of spins or orbitals brings, so the crystal may be unstable against one.", "The values with spin–orbit coupling rest on a further run, with no atom moved. All the others leave it out.", "The hull is built from a list of measured and predicted phases of these elements, in the same method. Most of those were relaxed by a learned potential and then loosely by DFT, which in a few left the potential's cell as it was.", "In our tests the cohesive energies of 22 transition metals missed by 0.4 eV per atom on average, and a compound carries its elements' errors in proportion.", "The states at the Fermi level are averaged over about 0.1 eV.", "A label such as Cu1 counts that element's sites, in the structure's order.", "The formation energy is relative to fcc Cu, grey Sn and orthorhombic S₈.", "Our list of phases has no other structure of this formula, so none was compared."], "values": {"formation_energy_eV_per_atom": -0.286, "energy_above_hull_meV_per_atom": 119, "cohesive_energy_eV_per_atom": 3.64, "band_gap_eV": 0.0, "states_at_fermi_level_per_eV_per_atom": 0.49, "unenhanced_sommerfeld_coefficient_mJ_per_K2_per_mol_of_atoms": 1.17, "density_g_per_cm3": 5.21, "volume_Å3_per_atom": 18.87, "magnetic_order": "none", "formation_energy_with_spin_orbit_eV_per_atom": -0.282, "band_gap_with_spin_orbit_eV": 0.0, "states_at_fermi_level_with_spin_orbit_per_eV_per_atom": 0.5, "dimensions_of_bonding": 3, "is_polar": false, "nearest_neighbours_Å": {"Cu–S": 2.24, "Sn–S": 2.85}, "neighbours": {"Cu1": "4 S (1 at 2.24 and 3 at 2.36 Å) [CuS₄ tetrahedron]", "Cu2": "4 S (3 at 2.28 and 1 at 2.45 Å) and 3 Cu at 2.89 Å [CuS₄ tetrahedron, angles 105 to 114°]", "Sn": "6 S at 2.85 Å [SnS₆ octahedron, angles 84 to 96°]", "S1": "6 Sn at 2.85 Å", "S2": "5 Cu (1 at 2.24, 3 at 2.28 and 1 at 2.45 Å)", "S3": "3 Cu at 2.36 Å and 3 Sn at 2.85 Å"}, "shortest_distances_of_other_pairs_Å": {"Cu–Sn": 3.44, "Sn–Sn": 3.82}, "lowest_mixture_of_other_formulas": [{"formula": "Cu3SnS4", "space_group": "I-42m", "share_of_atoms": 0.727, "formation_energy_eV_per_atom": -0.435, "structure_is_from": "Alexandria"}, {"formula": "SnS", "space_group": "Pnma", "share_of_atoms": 0.182, "formation_energy_eV_per_atom": -0.488, "structure_is_from": "the Materials Project"}, {"formula": "Cu", "share_of_atoms": 0.091}], "energy_above_that_mixture_meV_per_atom": 119}, "structure": {"cell": {"a": 3.822, "c": 49.237}, "sites": [["Cu", "6c", 0, 0, 0.0903], ["Cu", "6c", 0, 0, 0.1856], ["Sn", "6c", 0, 0, 0.37], ["S", "3a", 0, 0, 0], ["S", "6c", 0, 0, 0.1359], ["S", "6c", 0, 0, 0.26]], "relaxed_in": "r²SCAN", "before_relaxation": {"source": "a calculated one from the Alexandria database", "space_group": "R-3m", "cell": {"a": 3.853, "c": 49.516}, "sites": [["Cu", "6c", 0, 0, 0.0898], ["Cu", "6c", 0, 0, 0.1854], ["Sn", "6c", 0, 0, 0.3701], ["S", "3a", 0, 0, 0], ["S", "6c", 0, 0, 0.1357], ["S", "6c", 0, 0, 0.2596]]}}, "notes_on_the_results": {"notes": ["Through its 4 S, Cu1 shares edges with 3 Sn, and corners with 10 Cu (Cu–S–Cu 105 to 180°) and 3 Sn. Through its 4 S, Cu2 shares edges with 3 Cu, and corners with 10 Cu (Cu–S–Cu 105 to 180°). Through its 6 S, Sn shares edges with 3 Cu and 9 Sn, and corners with 3 Cu and 3 Sn (Sn–S–Sn 180°).", "No lower state came from starting with parallel or opposed spins."]}, "run_times": {"relaxation_and_ground_state": ["The learned potential PET-MAD, first guess at the structure, which DFT may not use (11 atoms): 13 s on 4 vCPUs (AMD EPYC).", "r²SCAN single point, 8 runs (11 atoms): from 12 s (196 k-points, light settings) to 32 s (196 k-points, spin-polarised, light settings) on 4 vCPUs (Intel Xeon), summing to 2.7 min.", "r²SCAN single point, 3 runs (22 atoms, spin-polarised, light settings): from 15 s (100 k-points) to 35 s (98 k-points) on 16 vCPUs, summing to 71 s.", "r²SCAN relaxation (11 atoms, 200 k-points, 5 steps): 7 s on 16 vCPUs (AMD EPYC).", "r²SCAN single point with band energies (11 atoms, 200 k-points, bands at 148 k-points): 7 s on 16 vCPUs (AMD EPYC).", "r²SCAN single point with density of states (11 atoms, 121 k-points, 968-point k-mesh for the density of states): 7 s on 16 vCPUs (AMD EPYC).", "r²SCAN+SOC single point with density of states (11 atoms, 121 k-points, 968-point k-mesh for the density of states): 18 s on 16 vCPUs (AMD EPYC).", "Together these used 41 vCPU-minutes."]}}